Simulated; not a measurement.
{"formula": "AgCu3O4", "space_group": "P4_2/m", "property": "electric field gradients and quadrupole couplings", "method": {"name": "r²SCAN+U (U = 3 eV on Cu)", "program": "dft", "known_error": "In our tests on 74 crystals, none a known magnet or with a U, 83 quadrupole couplings lay typically 10% from the measured ones, but small ones can be far off, and in four salts with nearly degenerate d orbitals Fe's Mössbauer splittings were mostly 1.6 to 3 times too large."}, "notes": ["The gradients are for atoms at rest. Vzz is the tensor's principal value of largest size. A coupling is the size of eQVzz/h, for the isotope's tabulated quadrupole moment Q (Stone, IAEA, INDC(NDS)-0833, 2021). A site's number counts its element's sites in the structure's order.", "The remaining notes are on the crystal's structure and ground state.", "r²SCAN+U can choose the wrong magnetic order, or give one to a crystal that really has none.", "Where Cu is beyond divalent, the gap and the moments can be false: r²SCAN with a U gave both to LaCuO₃, whose films are paramagnetic metals (Wang et al., arXiv:2504.07369, 2025)."], "caution": "The crystal's structure or ground state is in some doubt; see the notes after the results.", "structure": {"cell": {"a": 5.633, "c": 5.497}, "sites": [["Ag", "2e", 0, 0, 0.25], ["Cu", "2c", 0, 0.5, 0], ["Cu", "4j", 0.4455, 0.2616, 0], ["O", "8k", 0.1958, 0.3331, 0.2381]], "relaxed_in": "r²SCAN+U (U = 3 eV on Cu)", "starting_structure": "a calculated one, made by putting other elements into a structure from the Materials Project or the Crystallography Open Database and relaxing it with the learned potential PET-OMat"}, "values": {"sites": {"Ag": {"Vzz_1e21_V_per_m2": 8.41, "asymmetry": 0.0}, "Cu1": {"Vzz_1e21_V_per_m2": -6.7, "asymmetry": 0.19, "Vzz_axis": "at right angles to c", "isotope": "63Cu", "quadrupole_coupling_size_MHz": 35.6, "highest_NQR_line_MHz": 17.9}, "Cu2": {"Vzz_1e21_V_per_m2": -5.51, "asymmetry": 0.1, "Vzz_axis": "at right angles to c", "isotope": "63Cu", "quadrupole_coupling_size_MHz": 29.3, "highest_NQR_line_MHz": 14.7}, "O": {"Vzz_1e21_V_per_m2": 4.01, "asymmetry": 0.67, "isotope": "17O", "quadrupole_coupling_size_MHz": 2.48, "highest_NQR_line_MHz": 0.693}}}, "ground_state": {"method": "r²SCAN+U", "program": "dft", "energy_above_hull_meV_per_atom": 43, "magnetic_order": "antiferromagnetic"}, "notes_on_the_results": {"notes": ["By Löwdin's projections, Cu1's d orbitals hold 9.31 electrons, and dxy + dx²−y² − (dxz + dyz)/2 − dz² is −0.57, with z along the axis of Vzz; Cu2's d orbitals hold 9.32 electrons, and dxy + dx²−y² − (dxz + dyz)/2 − dz² is −0.55, with z along the axis of Vzz. These counts move charge from anions to cations, so they compare only between sites with like neighbours, and to about 0.03 electron. A positive imbalance makes Vzz more positive, but uneven p orbitals, which aren't counted, often outweigh it.", "The gradients are those of the magnetic state, whose order, uneven filling of the orbitals or slight distortion can give a site a gradient or an asymmetry that the structure's symmetry forbids. Where it makes a site's atoms differ, the largest is given. Vzz runs from −5.51 to −5.24 at Cu2. An NQR line leaves out the hyperfine field of that order, which would split it.", "The remaining notes are on the crystal's structure and ground state.", "In its magnetic order, a distortion shifts atoms by up to 0.02 Å, which is averaged out in the structure that is given.", "The electrons with a U may settle in several states, and this is the lowest that a search found in this cell.", "The crystal has moments on Ag, which has no U, and in our tests on such compounds the gap in r²SCAN+U was typically a third of HSE06's."]}, "run_times": {"this_property": ["r²SCAN+U single point with electric field gradients (32 atoms, 250 k-points, spin-polarised): 3.0 min on 16 vCPUs (AMD EPYC).", "r²SCAN+U single point (32 atoms, 250 k-points, spin-polarised): 3.6 min on 16 vCPUs (AMD EPYC).", "Together these used 1.7 vCPU-hours."]}}